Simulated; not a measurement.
{"formula": "ZrTiO4", "space_group": "I4_1md", "property": "band gap under pressure", "method": {"name": "r²SCAN, from cells of slightly less and more volume with the shape and atoms relaxed, at 0 K", "program": "dft", "known_error": "In our tests of r²SCAN on nine mostly stiff crystals without moments, the gap's dE/d ln V was on average 1.0 eV from the measured one and its dE/dP 7 meV per GPa, though a soft crystal's error per GPa can be many times that."}, "notes": ["The remaining notes are on the crystal's structure and ground state.", "The gap in r²SCAN is typically 20 to 30% too narrow, by our tests."], "structure": {"cell": {"a": 6.696, "c": 6.219}, "sites": [["Zr", "4a", 0, 0, 0], ["Ti", "4a", 0, 0, 0.4996], ["O", "8b", 0, 0.1915, 0.2669], ["O", "8b", 0, 0.1964, 0.7361]], "relaxed_in": "r²SCAN", "starting_structure": "a calculated one from the Alexandria database"}, "values": {"gap_slope_with_pressure_meV_per_GPa": 9.6, "gap_slope_with_log_volume_eV": -2.05, "least_direct_gap_slope_with_log_volume_eV": -2.09, "hydrostatic_bulk_modulus_GPa": 213}, "measured": ["Measured on ZrTiO4 (columbite-type (alpha-PbO2), disordered cations, Pbcn): bulk modulus 144 GPa (ceramic, 300 K, high-pressure x-ray diffraction)."], "ground_state": {"method": "r²SCAN", "program": "dft", "energy_above_hull_meV_per_atom": 63, "band_gap_eV": 2.75, "magnetic_order": "none"}, "notes_on_the_results": {"notes": ["With 2% less and more volume (steps of 0.02 in ln V), and the shape and atoms relaxed, the pressure changes by +4.49 and −4.05 GPa, which is a bulk modulus of 213 GPa. Each 1% of volume changes a by 0.41% and c by 0.18%.", "The r²SCAN gap changes by +44 meV when squeezed and by −38 meV when stretched, so dE/d ln V is −2.05 eV and dE/dP is 9.6 meV per GPa.", "The least direct gap changes by +46 meV when squeezed and by −38 meV when stretched, so its dE/d ln V is −2.09 eV and its dE/dP is 9.8 meV per GPa.", "The remaining notes are on the crystal's structure and ground state.", "Another structure of this formula, one from Alexandria in space group P2/c, lies 59 meV per atom below the crystal."]}, "run_times": {"this_property": ["r²SCAN relaxation in a fixed cell, 5 runs (12 atoms, 256 k-points): from 12 s to 13 s (both of those: 5 steps) on 16 vCPUs (Intel Xeon), summing to 63 s.", "r²SCAN single point with band energies, 3 runs (12 atoms, 4×4×4 k-mesh, bands at 38 k-points): 16 to 18 s each on 4 vCPUs (Intel Xeon), summing to 52 s.", "Together these used 20 vCPU-minutes."]}}